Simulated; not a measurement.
{"formula": "Sc5Rh4Cu", "space_group": "P4/mmm", "property": "orbital make-up of the electronic states", "method": {"name": "r²SCAN, with Löwdin's projections of the states", "program": "our DFT code", "known_error": "In our tests on 61 crystals, our DFT code and VASP agreed within 0.05 eV on a centre and 1 point on a share nine times in ten, but another choice of orbitals often changes a share by 10 to 60% of itself, and typically moves a centre by 0.1 eV, or by 0.3 for an early metal's d and 0.7 for a metal's p."}, "notes": ["Our DFT code projects the states on free atoms' orbitals, made orthogonal by Löwdin's method, and our own script averages over energy, so counts and shares are approximate.", "A shell's centre is the mean energy of the middle 80% of its filled states, over all its element's atoms, and its marks are the means around their 10% and 90% points. Its count includes its share of the bonds, so a formally empty shell has one too.", "Energies are from the Fermi level, and states are counted down to −12 eV, or −17 for Sc 3d. A shell may have gaps between its marks, so its centre is a mean and needn't be a level. Weight in a distant band can pull a mark far out, and the centre too.", "Densities of states are of both spins, and are converged to about 5%, except beside narrow peaks and in dips. Those at the Fermi level are averaged over about 0.1 eV, so beside a steep edge they take in its tail.", "The rest of the states lies in shells that aren't named, such as most elements' outer s, or in no orbital, as between the atoms. Most metals' empty p shells aren't projected on, so their neighbours' counts and shares take in part of that weight.", "The d shell of Sc is wide enough to take in part of the neighbours' states, so its weight in the filled states and at the Fermi level can be too high."], "structure": {"cell": {"a": 3.186, "c": 16.396}, "sites": [["Sc", "1a", 0, 0, 0], ["Sc", "2g", 0, 0, 0.1987], ["Sc", "2g", 0, 0, 0.398], ["Rh", "2h", 0.5, 0.5, 0.0992], ["Rh", "2h", 0.5, 0.5, 0.2985], ["Cu", "1d", 0.5, 0.5, 0.5]], "relaxed_in": "r²SCAN", "starting_structure": "a calculated one from the Open Quantum Materials Database"}, "values": {"filled_shells": {"Sc 3d": {"electrons_per_atom": 1.8, "centre_eV": -2.49, "lower_mark_eV": -4.1, "upper_mark_eV": -0.5}, "Rh 4d": {"electrons_per_atom": 8.4, "centre_eV": -2.86, "lower_mark_eV": -4.0, "upper_mark_eV": -1.7}, "Cu 3d": {"electrons_per_atom": 9.7, "centre_eV": -3.26, "lower_mark_eV": -3.8, "upper_mark_eV": -2.6}}, "states_at_the_fermi_level_per_eV_per_atom": 0.36, "mean_states_per_eV_per_atom_in_ranges_from_the_fermi_level": {"−1.5 to 0 eV": 0.44, "−0.3 to 0 eV": 0.43, "0 to 0.3 eV": 0.36, "0 to 1.5 eV": 0.73}, "shares_at_the_fermi_level_percent": {"Sc 3d": 47, "Rh 4d": 20, "Cu 3d": 3, "the rest": 30}, "states_at_the_fermi_level_per_eV_per_atom_of_its_element": {"Sc 3d": 0.33, "Rh 4d": 0.18, "Cu 3d": 0.12}}, "ground_state": {"method": "r²SCAN", "program": "our DFT code", "energy_above_hull_meV_per_atom": 4, "magnetic_order": "none"}, "notes_on_the_results": {"notes": ["Within 1.5 eV of the Fermi level the density of states, per eV and atom and averaged over about 0.1 eV, is highest (1.21) at the upper end of that range. Within 1.5 eV of the Fermi level it is lowest (0.34) at −0.75 eV."]}, "run_times": {"this_property": ["Our DFT code, r²SCAN single point with density of states (10 atoms, 363 k-points, 1,764-point k-mesh for the density of states): 20 s on 16 vCPUs (AMD EPYC)."]}}